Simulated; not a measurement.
{"formula": "Au", "space_group": "Fm-3m", "property": "sound speeds, the Debye temperature, and rough estimates of the thermal conductivity", "method": {"name": "Christoffel's equation for sound, starting from the crystal as relaxed in revTPSS", "program": "VASP 6.6.1", "run_in": "revTPSS", "by_quantity": ["Debye temperature, longitudinal speed of sound, transverse speed of sound: revTPSS, from the elastic constants"], "in_general": "The elastic constants, from strained cells in the ground state's own method, give the speeds and the Debye temperature. Cahill's model gives the conductivity of a glass, and Slack's formula a rough one for the crystal, with no scattering calculated and the anharmonicity guessed from Poisson's ratio. In our test on 51 measured crystals, with r²SCAN's elastic constants, Slack's was typically off by a factor of 2.6, either way. The ground state's own program gives the stresses. Our own scripts fit the elastic constants to them, and apply the published formulas."}, "values": {"longitudinal_sound_speed_of_a_polycrystal_in_km/s": 3.36, "shear_sound_speed_of_a_polycrystal_in_km/s": 1.25, "Debye_mean_of_the_sound_speeds_in_km/s": 1.41, "highest_sound_speed_in_any_direction_in_km/s": 3.52, "lowest_sound_speed_in_any_direction_in_km/s": 0.92, "acoustic_impedance_of_a_polycrystal_in_MRayl": 64.6, "Debye_temperature_from_the_elastic_constants_in_K": 163, "least_lattice_thermal_conductivity_at_300_K_by_Cahill's_model_in_W/(m_K)": 0.47, "lattice_thermal_conductivity_at_300_K_by_Slack's_formula_in_W/(m_K)": null}, "structure": {"cell": {"a": 4.082}, "sites": [["Au", "4a", 0, 0, 0]], "relaxed_in": "revTPSS", "starting_structure": "a measured one from the Crystallography Open Database"}, "notes_on_the_results": {"notes": ["Sound, from the elastic constants by VASP's revTPSS: in a polycrystal 3.36 km/s lengthwise and 1.25 in shear, from a bulk modulus of 177 GPa, a shear modulus of 30.2 GPa and a density of 19.24 g/cm³. Its acoustic impedance is 64.6 MRayl.", "The three waves' speeds in km/s are 3.21, 1.54 and 1.54 along a. Over all directions they range from 0.92 to 3.52.", "Debye temperature: 163 K, from a mean speed of 1.41 km/s, which is over the single crystal's directions and weights the slowest waves most.", "Cahill's model gives 0.47 W/(m K) at 300 K for the conductivity that its lattice would have as a glass, which is roughly the least that it could have.", "In revTPSS it is a metal, whose electrons carry and scatter heat, so Slack's estimate is left out."]}, "run_times": {"this_calculation": ["The learned potential PET-OMat, finite-difference Hessian to precondition DFT's relaxation, 2 runs (1 atom): 1 s each on 4 vCPUs (AMD EPYC).", "VASP, revTPSS relaxation in a fixed cell for the elastic constants, 2 runs (1 atom, 28×28×28 k-mesh, 1 step): 2.3 min each on 16 vCPUs (AMD EPYC).", "Together these used 73 vCPU-minutes."]}}